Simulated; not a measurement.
{"formula": "Nb5Ga3", "space_group": "I4/mcm", "property": "relaxed structure and ground state", "method": {"name": "LDA", "program": "dft", "in_general": "The crystal is relaxed with density functional theory in a plane-wave PAW code, using LDA, the local density approximation, with spin. DFT starts from a learned potential's guess (PET-MAD or PET-OMat) where that lies near the starting structure, and from the starting structure too where the guess goes far. A few collinear magnetic orders are tried wherever a moment survives, and the relaxation keeps the starting symmetry unless such an order lowers it. All this is at 0 K, for perfectly ordered crystals, without zero-point energy, spin–orbit coupling, a Hubbard U or long-range dispersion forces.", "caveats": ["Its PAW files were made for PBE, and in tests two programs' LDA formation energies typically differed by 0.01 eV per atom, and by 0.02 in oxides."]}, "values": {"volume_Å3_per_atom": 16.08, "density_g_per_cm3": 8.7, "formation_energy_eV_per_atom": -0.374, "band_gap_eV": 0.0, "magnetic_order": "none"}, "structure": {"cell": {"a": 10.17, "c": 4.976}, "sites": [["Nb", "4b", 0, 0.5, 0.25], ["Nb", "16k", 0.0763, 0.2208, 0], ["Ga", "4a", 0, 0, 0.25], ["Ga", "8h", 0.1653, 0.6653, 0]], "relaxed_in": "LDA", "starting_structure": "a calculated one from the Alexandria database", "before_relaxation": {"space_group": "I4/mcm", "cell": {"a": 10.311, "c": 5.068}, "sites": [["Nb", "4b", 0, 0.5, 0.25], ["Nb", "16k", 0.0754, 0.2207, 0], ["Ga", "4a", 0, 0, 0.25], ["Ga", "8h", 0.1652, 0.6652, 0]]}}, "notes_on_the_results": {"notes": ["Relaxed Nb₅Ga₃: space group I4/mcm, 16 atoms in the primitive cell, 16.08 Å³ per atom, 8.70 g/cm³", "Neighbours: Nb1 has 10 Nb (2 at 2.49 and 8 at 3.20 Å) and 4 Ga at 2.68 Å. Nb2 has 6 Ga at 2.68 to 2.89 Å and 9 Nb at 2.92 to 3.36 Å. Ga1 has 2 Ga at 2.49 Å and 8 Nb at 2.68 Å. Ga2 has 10 Nb at 2.68 to 2.89 Å.", "Formation energy: −0.374 eV per atom, from bcc Nb (space group Im-3m) and α-Ga (space group Cmce).", "Magnetism: no moments. No lower state came from starting with parallel spins.", "Band gap (LDA): none, so it is a metal. The density of states at the Fermi level, averaged over about 0.1 eV, is 0.59 per eV per atom."]}, "run_times": {"this_calculation": ["The learned potential PET-MAD, first guess at the structure, which DFT may not use (16 atoms): 9 s on 4 vCPUs (Intel Xeon).", "LDA single point, 5 runs (16 atoms): from 8 s (45 k-points, spin-polarised) to 14 s (360 k-points) on 4 vCPUs (AMD EPYC), summing to 54 s.", "LDA relaxation (16 atoms, 160 k-points, 6 steps): 7 s on 16 vCPUs (AMD EPYC).", "LDA single point with band energies (16 atoms, 160 k-points, bands at 129 k-points): 13 s on 16 vCPUs (AMD EPYC).", "Together these used 9.5 vCPU-minutes."]}}